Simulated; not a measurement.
{"material": "amorphous Ta₂Ti₂O₉ on GaSb", "family": "amorphous insulators on silicon, germanium and other cubic channels", "design": {"channel": "GaSb", "host": "Ta", "guest": "Ti", "share": 0.5, "nitrogen": 0}, "what": "one cell of amorphous Ta₂Ti₂O₉", "formula": "Ta16Ti16O72", "method": "Quenched from the melt with the learned potential PET-MAD, which also gave the vibrations, and relaxed with its cell in r²SCAN (our DFT code). The gap with vibrations is from one snapshot, so its difference from the gap at rest is noisy. A gap is at Γ. It passes over one filled level for every 20 anions, and up to as many empty ones that are spread over fewer than ten atoms. The optical permittivity is from r²SCAN in VASP.", "check_against_measurements": {"summary": "This method failed its check, against internal photoemission from one group on 12 channels and photoemission from seven groups on silicon. Between channels, a change in the insulator's conduction edge over the channel's valence edge was 0.68 eV off (root mean square), where 0.5 was allowed and predicting no change gives 0.70. A change of insulator was 0.69 eV off for electrons, against 0.64, and 0.87 for holes, against 0.92. Without silica, both were about twice as far off as predicting no change. Against internal photoemission, the conduction edges of insulators other than silica lay 0.5 eV too low on silicon, on average, and 0.5 eV too high on germanium. Barriers for holes were 0.7 eV too high on average, and Al₂O₃'s and HfO₂'s on silicon 0.9 to 2.3 eV too high. Nine of the alloy channels weren't compared, SiGe among them. The channel's gap, which the barrier for electrons subtracts, is unchecked, as are the density, the permittivity and the bonds.", "properties": {}}, "caveats": ["By our own rule, a cell is partly crystallised if its cations' strongest Bragg peak is over half a perfect crystal's. Glassy ones have 0.15 to 0.4 of it, and some lie between.", "The hybrid's gaps of these glasses can miss those of real films by about 2 eV either way. Silica's is 9.9 eV against a measured 8.9 (Afanas'ev and Stesmans, 2000)."], "quench_ps": 14.1, "partly_crystallised": false, "density_g_cm3": 5.297, "optical_permittivity_zz": 4.224, "gap_ev": {"r2scan": 3.501, "hse06": 4.57, "dielectric_dependent_pbe0": 5.208, "dielectric_dependent_pbe0_with_vibrations": 5.179}, "cations": {"Ta": {"anions_around": 5.562, "median_bond_angstrom": 1.939}, "Ti": {"anions_around": 5.062, "median_bond_angstrom": 1.898}}, "largest_force_left_ev_angstrom": 0.026, "structure_from_learned_potential": {"lattice_angstrom": [[11.481, 0.0, 0.0], [0.0, 11.481, 0.0], [0.0, 0.0, 11.481]], "sites_fractional": [["O", 0.0745, 0.5299, 0.646], ["Ta", 0.3904, 0.986, 0.3298], ["Ti", 0.2361, 0.936, 0.1121], ["O", 0.3443, 0.578, 0.5542], ["Ta", 0.5449, 0.218, 0.3272], ["O", 0.1521, 0.4388, 0.194], ["O", 0.9572, 0.1227, 0.3447], ["Ta", 0.0279, 0.2038, 0.4758], ["O", 0.285, 0.6606, 0.2425], ["O", 0.9098, 0.8788, 0.6612], ["Ti", 0.1451, 0.6772, 0.3162], ["O", 0.0068, 0.6891, 0.2312], ["O", 0.7151, 0.5043, 0.1924], ["O", 0.3303, 0.0497, 0.0274], ["O", 0.1316, 0.5912, 0.4455], ["Ti", 0.2113, 0.6992, 0.9272], ["O", 0.4888, 0.0802, 0.2187], ["O", 0.7133, 0.7385, 0.5976], ["Ti", 0.2151, 0.9449, 0.5822], ["O", 0.112, 0.0409, 0.4997], ["O", 0.538, 0.3679, 0.3914], ["Ta", 0.433, 0.1676, 0.0726], ["O", 0.1616, 0.5789, 0.0061], ["O", 0.6434, 0.665, 0.9842], ["O", 0.8171, 0.74, 0.8225], ["O", 0.9287, 0.9172, 0.4147], ["O", 0.0605, 0.9693, 0.8016], ["O", 0.0402, 0.2782, 0.0786], ["O", 0.9583, 0.2044, 0.8505], ["O", 0.7652, 0.7193, 0.3376], ["Ti", 0.1131, 0.2934, 0.7909], ["Ti", 0.4254, 0.6955, 0.18], ["Ti", 0.0689, 0.4468, 0.0529], ["O", 0.0784, 0.4047, 0.8903], ["O", 0.9706, 0.3557, 0.4873], ["O", 0.4862, 0.624, 0.3351], ["O", 0.5754, 0.7744, 0.1804], ["Ti", 0.992, 0.8148, 0.1149], ["O", 0.6866, 0.9201, 0.9635], ["Ta", 0.8731, 0.1649, 0.7057], ["O", 0.8704, 0.1189, 0.5446], ["O", 0.1784, 0.7897, 0.6067], ["O", 0.3376, 0.2537, 0.1901], ["O", 0.4796, 0.5435, 0.1172], ["O", 0.5608, 0.2879, 0.1659], ["Ti", 0.0121, 0.1537, 0.9992], ["Ta", 0.7293, 0.0891, 0.9528], ["O", 0.3857, 0.4893, 0.8728], ["O", 0.2741, 0.0142, 0.7134], ["Ti", 0.9619, 0.8323, 0.8142], ["Ta", 0.4521, 0.5112, 0.4394], ["O", 0.689, 0.1631, 0.3712], ["Ti", 0.3891, 0.347, 0.8122], ["Ti", 0.0687, 0.9647, 0.3468], ["O", 0.0697, 0.7313, 0.8455], ["Ta", 0.6731, 0.5956, 0.6647], ["O", 0.2568, 0.3305, 0.7272], ["O", 0.3977, 0.2638, 0.9462], ["Ti", 0.5953, 0.4381, 0.1146], ["O", 0.5174, 0.8904, 0.3694], ["O", 0.7742, 0.2864, 0.6979], ["O", 0.2586, 0.8715, 0.9251], ["O", 0.8175, 0.5251, 0.5894], ["O", 0.7814, 0.0577, 0.7948], ["Ti", 0.6731, 0.3564, 0.8154], ["Ta", 0.4984, 0.5972, 0.927], ["O", 0.7498, 0.9697, 0.2463], ["O", 0.0383, 0.217, 0.6526], ["Ta", 0.9597, 0.5234, 0.5171], ["O", 0.5491, 0.6429, 0.7757], ["O", 0.327, 0.9411, 0.4781], ["Ti", 0.2373, 0.3393, 0.2786], ["Ta", 0.8512, 0.5936, 0.2237], ["O", 0.1495, 0.7971, 0.0876], ["Ta", 0.7583, 0.7775, 0.9683], ["Ta", 0.2019, 0.0119, 0.8645], ["Ta", 0.6622, 0.8421, 0.2993], ["O", 0.3884, 0.6987, 0.0011], ["O", 0.9426, 0.6937, 0.5074], ["O", 0.2613, 0.6463, 0.7781], ["O", 0.1566, 0.2499, 0.3872], ["Ta", 0.845, 0.819, 0.5294], ["O", 0.7302, 0.4986, 0.7875], ["O", 0.3243, 0.4307, 0.3719], ["Ti", 0.8081, 0.0463, 0.3823], ["O", 0.8324, 0.7357, 0.1159], ["O", 0.1424, 0.8278, 0.3691], ["O", 0.8616, 0.0981, 0.0441], ["O", 0.2257, 0.0159, 0.2608], ["Ta", 0.2066, 0.6294, 0.6266], ["O", 0.432, 0.1349, 0.413], ["O", 0.9085, 0.5209, 0.3534], ["O", 0.9221, 0.865, 0.9709], ["O", 0.7247, 0.2522, 0.9226], ["O", 0.5734, 0.1092, 0.0067], ["O", 0.5948, 0.4418, 0.9566], ["O", 0.1121, 0.0249, 0.0271], ["O", 0.9998, 0.9372, 0.2029], ["O", 0.5737, 0.5259, 0.5596], ["O", 0.5325, 0.3313, 0.7457], ["O", 0.7233, 0.9272, 0.4603], ["O", 0.9329, 0.5123, 0.1005], ["O", 0.1728, 0.1796, 0.8868], ["O", 0.3654, 0.8683, 0.1914]]}, "structure_after_r2scan": {"lattice_angstrom": [[11.461, -0.069, -0.151], [-0.069, 11.589, -0.364], [-0.151, -0.364, 11.373]], "sites_fractional": [["O", 0.082, 0.531, 0.6438], ["Ta", 0.3921, 0.9961, 0.3303], ["Ti", 0.237, 0.9334, 0.1065], ["O", 0.3511, 0.5719, 0.5593], ["Ta", 0.5521, 0.2229, 0.3291], ["O", 0.1554, 0.447, 0.1938], ["O", 0.9596, 0.1196, 0.3418], ["Ta", 0.0301, 0.2109, 0.4741], ["O", 0.2809, 0.6723, 0.2543], ["O", 0.9075, 0.8801, 0.6618], ["Ti", 0.1443, 0.6864, 0.3291], ["O", 0.0082, 0.6907, 0.2355], ["O", 0.7081, 0.51, 0.1912], ["O", 0.3316, 0.0438, 0.0154], ["O", 0.1366, 0.5924, 0.4474], ["Ti", 0.2058, 0.6965, 0.9275], ["O", 0.482, 0.088, 0.2162], ["O", 0.7161, 0.7404, 0.5909], ["Ti", 0.2162, 0.9399, 0.5685], ["O", 0.1165, 0.0503, 0.4989], ["O", 0.5527, 0.3737, 0.3973], ["Ta", 0.4313, 0.168, 0.0686], ["O", 0.1472, 0.5821, 0.0041], ["O", 0.6345, 0.6721, 0.989], ["O", 0.7996, 0.7298, 0.8127], ["O", 0.9296, 0.9187, 0.4151], ["O", 0.0551, 0.9625, 0.8174], ["O", 0.04, 0.2794, 0.0812], ["O", 0.9606, 0.1954, 0.8488], ["O", 0.7716, 0.7245, 0.3415], ["Ti", 0.1156, 0.2795, 0.7943], ["Ti", 0.4192, 0.6957, 0.1819], ["Ti", 0.0682, 0.4482, 0.0541], ["O", 0.0813, 0.3962, 0.891], ["O", 0.9635, 0.3572, 0.4844], ["O", 0.4875, 0.6258, 0.3425], ["O", 0.5675, 0.7666, 0.1855], ["Ti", 0.9899, 0.8053, 0.1164], ["O", 0.6923, 0.9212, 0.9576], ["Ta", 0.868, 0.1633, 0.7046], ["O", 0.8682, 0.1185, 0.5389], ["O", 0.1961, 0.787, 0.6088], ["O", 0.3202, 0.2497, 0.1753], ["O", 0.4709, 0.5433, 0.1171], ["O", 0.5501, 0.2924, 0.1677], ["Ti", 0.0159, 0.15, 0.0012], ["Ta", 0.7265, 0.0924, 0.9467], ["O", 0.3843, 0.4796, 0.865], ["O", 0.2641, 0.0089, 0.7129], ["Ti", 0.9595, 0.8266, 0.8095], ["Ta", 0.4624, 0.5145, 0.4425], ["O", 0.6961, 0.1636, 0.3648], ["Ti", 0.3941, 0.3346, 0.8056], ["Ti", 0.0683, 0.969, 0.3487], ["O", 0.0672, 0.7253, 0.8284], ["Ta", 0.6853, 0.6087, 0.6784], ["O", 0.2582, 0.3053, 0.7257], ["O", 0.404, 0.2593, 0.9409], ["Ti", 0.5852, 0.4394, 0.1138], ["O", 0.5197, 0.9048, 0.3665], ["O", 0.7771, 0.2877, 0.6983], ["O", 0.252, 0.8647, 0.9255], ["O", 0.8277, 0.5364, 0.6011], ["O", 0.7683, 0.0613, 0.7839], ["Ti", 0.6747, 0.3572, 0.8148], ["Ta", 0.4928, 0.5954, 0.9238], ["O", 0.7472, 0.9605, 0.2437], ["O", 0.0328, 0.2221, 0.6509], ["Ta", 0.9619, 0.5259, 0.5185], ["O", 0.5465, 0.6439, 0.7793], ["O", 0.3372, 0.9537, 0.4816], ["Ti", 0.234, 0.341, 0.2738], ["Ta", 0.85, 0.594, 0.2235], ["O", 0.1478, 0.7956, 0.0858], ["Ta", 0.754, 0.7769, 0.9657], ["Ta", 0.2053, 0.0068, 0.8666], ["Ta", 0.662, 0.8426, 0.3032], ["O", 0.38, 0.6933, 0.0062], ["O", 0.9487, 0.6951, 0.5079], ["O", 0.2698, 0.6443, 0.7849], ["O", 0.1557, 0.2604, 0.3888], ["Ta", 0.8448, 0.8157, 0.5213], ["O", 0.7295, 0.4992, 0.792], ["O", 0.3371, 0.4267, 0.3625], ["Ti", 0.8108, 0.0464, 0.3848], ["O", 0.8298, 0.7303, 0.114], ["O", 0.1443, 0.8385, 0.3919], ["O", 0.8622, 0.0987, 0.0381], ["O", 0.2245, 0.0133, 0.2662], ["Ta", 0.2151, 0.6291, 0.6276], ["O", 0.4405, 0.1473, 0.4164], ["O", 0.907, 0.5217, 0.3511], ["O", 0.9212, 0.8497, 0.9697], ["O", 0.7214, 0.2553, 0.9241], ["O", 0.5742, 0.1083, 0.0072], ["O", 0.5918, 0.4475, 0.9551], ["O", 0.1158, 0.0274, 0.039], ["O", 0.9959, 0.9328, 0.2019], ["O", 0.5846, 0.5364, 0.5665], ["O", 0.5362, 0.3222, 0.738], ["O", 0.7243, 0.9297, 0.4602], ["O", 0.9285, 0.5084, 0.0993], ["O", 0.1714, 0.171, 0.8945], ["O", 0.3658, 0.8725, 0.1894]]}, "run_times": ["r²SCAN and HSE06 on the channel's crystal in our DFT code (8 atoms): 64 s on 16 vCPUs (AMD EPYC).", "melt, quench and vibrations of the glass with PET-MAD, 6 runs (104 atoms): 1,567 to 2,513 s each on 4 vCPUs (AMD EPYC).", "r²SCAN relaxation of the glass in our DFT code, 6 runs (104 atoms): 155 to 322 s each on 16 vCPUs (AMD EPYC, Intel Xeon).", "levels of the glass in our DFT code, once with HSE06 and twice with dielectric-dependent PBE0, 6 runs (104 atoms): 269 to 443 s each on 16 vCPUs (AMD EPYC, Intel Xeon).", "melt and quench of the insulator on the channel with PET-MAD, 10 runs (256 atoms): 718 to 1,366 s each on 16 vCPUs (AMD EPYC, Intel Xeon).", "r²SCAN relaxation of the stack in our DFT code, 10 runs (256 atoms): 258 to 1,908 s each on 16 vCPUs (AMD EPYC, Intel Xeon)."]}